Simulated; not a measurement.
{"formula": "FePtSbO6", "space_group": "P-31c", "property": "lattice thermal conductivity", "of": {"temperature_K": 300}, "method": {"name": "the phonons' Boltzmann equation with three-phonon, four-phonon and isotope scattering but none by spins, and wave-like tunnelling between branches, on forces from r²SCAN+U", "program": "The DFT code, phono3py 4.13 and FourPhonon 1.3, with our own scripts for the force constants", "known_error": "In our test of r²SCAN near 300 K on 44 crystals that are bonded in three dimensions, it lay typically 13% above single crystals' measured values and 50% above polycrystals', and one in ten was off by a factor of 2. None of those was a metal or a magnet, or held hydrogen."}, "notes": ["The conductivity is a mean over directions, for the perfect lattice as it is at 0 K, whether or not that survives to this temperature.", "The force constants were fitted to the forces in 78 randomly displaced supercells, with Born charges found by perturbation theory with PBEsol+U, on the crystal as relaxed in that, with a U of 3.5 eV on Fe.", "The forces are those of the antiferromagnetic state that was calculated, at 0 K. Heat that the spins carry is left out, and so is their scattering of phonons. That scattering would lower the lattice's part, above all where the spins are disordered. In our test at 300 K, MnF₂, MnO and MnTe, and NiO and Fe₂O₃ with a U, came out at 0.7 to 1.4 times their measured conductivities, but Cr₂O₃ at 3.4 times.", "The strongest bonds set the cubic forces' share, which says little of a loosely held atom.", "The carriers' medians are weighted by the heat that each mode carries, and that of the free path needn't be the product of the other two. These medians follow whichever modes still carry the heat, so more scattering can raise them.", "Branches are counted from the lowest at each wavevector.", "The phonons' mesh has 405 wavevectors, and a listed mode's share of the heat is that of all its equivalent wavevectors together. The modes nearest Γ also stand for the longer waves that the mesh misses, so their shares, and those of the lowest frequencies, depend on the mesh.", "Tunnelling between branches is in the conductivity, and is left out of the shares of the heat and of the medians.", "The crystal is taken as perfectly ordered, and any mixing of its elements on one kind of site, as in a solid solution, would usually lower the conductivity, and greatly if their masses differ widely.", "The heat capacity and the diffusivity too are the vibrations' alone.", "Wavevectors q are in the reciprocal axes of the conventional cell.", "The values leave out spin–orbit coupling.", "The remaining notes are on the crystal's structure and ground state.", "In our tests on oxides, the gap in r²SCAN with a U missed measured ones by 0.5 eV on average, and was about as often too wide as too narrow.", "r²SCAN+U can choose the wrong magnetic order, or give one to a crystal that really has none."], "values": {"conductivity_W_per_m_K": 14, "conductivity_by_axis_W_per_m_K": {"a": 15, "b": 15, "c": 10}, "isotopically_pure_conductivity_W_per_m_K": 14, "conductivity_in_100_nm_grains_W_per_m_K": 8.3, "conductivity_by_axis_within_one_100_nm_grain_W_per_m_K": {"a": 9.2, "b": 9.2, "c": 6.7}, "frequency_below_which_heat_is_carried_in_100_nm_grains_cm-1": {"50%": 104, "90%": 287}, "percent_of_heat_by_the_lowest_three_branches_in_100_nm_grains": 50, "lattice_thermal_diffusivity_mm2_per_s": 5.0, "isochoric_heat_capacity_MJ_per_m3_K": 2.75, "heat_carriers": {"median_free_path_nm": 55, "median_speed_km_per_s": 3.0, "median_lifetime_ps": 16, "percent_of_heat_capacity_that_carries_half_the_heat": 1.3}, "frequency_below_which_heat_is_carried_cm-1": {"50%": 82, "90%": 213}, "percent_of_heat_by_frequency_cm-1": {"0 to 50": 20, "50 to 100": 42, "100 to 150": 21, "150 to 200": 6, "200 to 250": 3, "250 to 300": 2, "300 to 350": 2, "over 350": 3}, "percent_of_heat_by_branch": {"1": 20, "2": 24, "3": 21, "4": 4, "5": 8, "6": 3, "7 to 54": 19}, "modes_that_carry_the_most_heat": [{"branch": 3, "at": "q = (1/9, 0, 0)", "equivalent_wavevectors": 6, "frequency_cm-1": 56, "speed_km_per_s": 6.6, "lifetime_ps": 37, "percent_of_heat": 6.8}, {"branch": 1, "at": "q = (1/9, 0, 1/5)", "equivalent_wavevectors": 12, "frequency_cm-1": 34, "speed_km_per_s": 3.0, "lifetime_ps": 98, "percent_of_heat": 6.7}, {"branch": 2, "at": "q = (1/9, 0, 0)", "equivalent_wavevectors": 6, "frequency_cm-1": 33, "speed_km_per_s": 3.9, "lifetime_ps": 84, "percent_of_heat": 5.6}, {"branch": 3, "at": "q = (1/9, 0, 1/5)", "equivalent_wavevectors": 12, "frequency_cm-1": 71, "speed_km_per_s": 6.0, "lifetime_ps": 12, "percent_of_heat": 3.1}, {"branch": 3, "at": "q = (0, 0, 1/5)", "equivalent_wavevectors": 2, "frequency_cm-1": 39, "speed_km_per_s": 5.0, "lifetime_ps": 81, "percent_of_heat": 3.0}, {"branch": 2, "at": "q = (1/9, 0, 1/5)", "equivalent_wavevectors": 12, "frequency_cm-1": 40, "speed_km_per_s": 3.8, "lifetime_ps": 22, "percent_of_heat": 2.2}, {"branch": 5, "at": "q = (2/9, 0, 1/5)", "equivalent_wavevectors": 12, "frequency_cm-1": 115, "speed_km_per_s": 5.2, "lifetime_ps": 12, "percent_of_heat": 1.8}, {"branch": 2, "at": "q = (2/9, −1/9, 1/5)", "equivalent_wavevectors": 6, "frequency_cm-1": 62, "speed_km_per_s": 3.4, "lifetime_ps": 49, "percent_of_heat": 1.7}], "heat_capacity_weighted_anharmonic_linewidth_percent_of_frequency": 0.8, "cubic_forces_at_classical_thermal_displacements_percent_of_harmonic": 12, "four_phonon_percent_of_heat_carrying_phonons_scattering": 4, "tunnelling_percent_of_conductivity": 3}, "structure": {"cell": {"a": 5.134, "c": 8.672}, "sites": [["Fe", "2b", 0, 0, 0], ["Pt", "2c", "1/3", "2/3", 0.25], ["Sb", "2d", "2/3", "1/3", 0.25], ["O", "12i", 0.0025, 0.3404, 0.6277]], "relaxed_in": "r²SCAN+U (U = 2.5 eV on Fe)", "starting_structure": "a calculated one from the Alexandria database"}, "ground_state": {"method": "r²SCAN+U", "program": "dft", "energy_above_hull_meV_per_atom": 64, "magnetic_order": "antiferromagnetic"}, "notes_on_the_results": {"notes": ["The conductivity would be 4% higher without four-phonon scattering, and unchanged in the relaxation-time approximation.", "Our own correction for the longest sound waves, which phono3py's mesh samples poorly, gives 12% of the conductivity.", "The grains' walls are taken to scatter every phonon. The conductivity in grains includes 0.45 W/(m K) of tunnelling, which was calculated again with the walls' scattering added to the modes' widths. The values by axis within one grain include tunnelling.", "Tunnelling isn't calculated again for the mean values without four-phonon scattering and with one isotope of each element, but is held at 0.45 W/(m K).", "By the fitted force constants, the lowest optical mode at Γ is 102 cm⁻¹, moving the atoms mostly perpendicular to c, with 54% of its kinetic energy on Pt, 29% on Sb and 18% on O; and the lowest mode of the waves that double the cell, at A, is 66 cm⁻¹, moving the atoms mostly perpendicular to c, with 45% of its kinetic energy on Pt, 26% on Sb and 19% on O. A mode can be low because its atoms are heavy, so these shares needn't show which atom is held most loosely.", "A separate calculation of its harmonic spectrum, by frozen waves, found no imaginary mode at its own wavevectors."]}, "run_times": {"this_property": ["Drawing of randomly displaced supercells: 2 s on 4 vCPUs (Intel Xeon).", "r²SCAN+U single point, 54 runs (spin-polarised): from 29 s (54 atoms, 2×2×2 k-mesh) to 10 min (90 atoms, 8 k-points) on 4 vCPUs, summing to 97 min.", "r²SCAN+U single point, 25 runs (spin-polarised): from 14 s (72 atoms, 2×2×2 k-mesh) to 2.1 min (90 atoms, 2×2×2 k-mesh) on 16 vCPUs, summing to 15 min.", "r²SCAN+U single point, 3 runs (spin-polarised): from 4 s (72 atoms, 8 k-points) to 4 s (54 atoms, 3×3×3 k-mesh) on one H100 GPU, summing to 12 s.", "PBEsol+U single point (18 atoms, 48 k-points, spin-polarised): 7 s on 4 vCPUs (Intel Xeon 6975P-C).", "PBEsol+U single point (18 atoms, 245 k-points, spin-polarised): 13 s on 16 vCPUs (AMD EPYC).", "PBEsol+U relaxation (18 atoms, 48 k-points, spin-polarised, 6 steps): 27 s on 4 vCPUs (Intel Xeon Platinum 8259CL).", "PBEsol+U single point with band energies, 3 runs (18 atoms, 245 k-points, spin-polarised): from 18 s (bands at 21 k-points) to 72 s (bands at 53 k-points) on 4 vCPUs, summing to 2.0 min.", "PBEsol+U DFPT permittivity and Born charges with their ground state (18 atoms, 144 k-points, further k-points of its own for the field's response, spin-polarised): 2.8 min on 4 vCPUs (Intel Xeon 6975P-C).", "phono3py and FourPhonon, phonon Boltzmann transport with three-phonon scattering and randomly sampled four-phonon processes, after a fit of force constants to given forces (18 atoms, 405 three-phonon q-points): 3.2 min on 16 vCPUs (Intel Xeon).", "Together these used 12 vCPU-hours and 12 s of an H100."]}}